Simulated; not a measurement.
{"formula": "CoIr3", "space_group": "Imm2", "property": "optical response and colour of a metal", "method": {"name": "r²SCAN", "program": "dft", "known_error": "In our tests on 21 metals, its reflectance near 633 nm missed the measured one by 4 percentage points in the median, but by 19 to 28 in copper, TiN and AuAl₂, and in an earlier test by 38 in VN."}, "notes": ["The spectrum is that of independent particles, without local fields or spin–orbit coupling. The free electrons' damping isn't calculated, but taken as 0.1 eV. The transitions between bands are smeared by 0.1 eV, and their lifetimes, which would smooth peaks and dips, are left out.", "A reflectance is a flat surface's at normal incidence, and the colour is that of its mirror reflection in daylight. They and ε are means over polarisations. The film is free-standing and has that mean ε, and the sunlight is AM1.5G. The sphere is far smaller than the wavelength, and a value for a range is a mean over photon energy.", "These are the figures of the magnetic order that is given, and can change much with that order. The plasma energy and colour can be far off if the moments are false.", "The lowest plasmon is taken as the first energy at which ε₁ rises through zero with an ε₂ under 2, or under 5 if that zero is sharp.", "The remaining notes are on the crystal's structure and ground state.", "r²SCAN puts the magnetic metals Cr, Fe and Co too low in energy beside many of their compounds, so one that has been made can seem unstable, most of all where that element is among its competing phases.", "r²SCAN can give a metal moments that are too large, or that the real one lacks, and can choose the wrong order."], "structure": {"cell": {"a": 2.702, "b": 8.599, "c": 4.685}, "sites": [["Co", "2a", 0, 0, 0], ["Ir", "2b", 0, 0.5, -0.0012], ["Ir", "4d", 0, 0.25, 0.6723]], "relaxed_in": "r²SCAN", "starting_structure": "a calculated one from the Alexandria database"}, "values": {"unscreened_plasma_energy_of_free_electrons_eV": 6.14, "least_unscreened_plasma_energy_over_polarisations_eV": 5.49, "polarisation_of_plasmon_and_onset": "along a", "lowest_plasmon_eV": null, "interband_onset_eV": null, "reflectance_percent": {"450 nm": 66, "550 nm": 67, "633 nm": 68, "650 nm": 68}, "permittivity_at_633_nm": {"ε1": -7.5, "ε2": 42}, "interband_ε2": {"0.5 eV": 96, "0.75 eV": 64, "1 eV": 54, "1.25 eV": 47, "1.5 eV": 47, "2 eV": 41, "3 eV": 24, "5 eV": 8.7}, "plasmonic_quality_−ε1/ε2_at_633_nm": 0.18, "colour_CIELAB": {"L*": 86, "a*": 0, "b*": 1, "C*": 1}, "sunlight_absorbed_by_an_opaque_piece_percent": 30, "daylight_through_a_10_nm_film_percent": 10, "width_of_hyperbolic_range_eV": 0.0, "absorption_of_a_small_sphere_in_water_um2_per_um3": {"400 to 700 nm": 8.0, "700 to 1350 nm": 2.9}, "mean_interband_ε2_from_800_to_2500_nm": 58}, "ground_state": {"method": "r²SCAN", "program": "dft", "energy_above_hull_meV_per_atom": 2, "magnetic_order": "ferromagnetic"}, "notes_on_the_results": {"notes": ["The free electrons' plasma energy is 6.14 eV (7.1 along a, 5.5 along b and 5.7 along c). The plasmon is given for light polarised along a, where the crystal conducts best. That polarisation's ε₁ first rises through zero at 1.41 eV, but with an ε₂ of 43 that is too damped to count as a plasmon. That polarisation has no plasmon up to 24 eV.", "For light polarised along a, the ε₂ of the transitions between bands is already over 1 at 0.3 eV, the lowest energy that is looked at, so no onset is given.", "At 633 nm, depending on the polarisation, it reflects 68% along a, 70% along b and 65% along c, a contrast of 5 points.", "The absorption of a small sphere of it in water has no strong, clear peak between 0.5 and 5 eV, but rises to 51 μm² per μm³ by 5 eV. The sphere's plasmon needs ε₁ near −3.5 and a small ε₂.", "From 1.41 eV to 1.69 eV, ε₁ is negative for one polarisation and positive for another. But to count as hyperbolic it has to be larger in size than ε₂ in both, and no such range is 0.05 eV wide. Within that stretch it comes nearest at 1.52 eV, where ε is 1.4 + 46i along a, −4.5 + 57i along b and 2.4 + 43i along c."]}, "run_times": {"this_property": ["r²SCAN single point with independent-particle optics (4 atoms, 3,840 k-points, 1,920-point k-mesh for the optics, 75 bands, k·p interpolation between the k-points, spin-polarised): 92 s on 16 vCPUs (AMD EPYC)."]}}